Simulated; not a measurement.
{"formula": "CaInAlF6", "space_group": "P312", "property": "lattice thermal conductivity", "of": {"temperature_K": 300}, "method": {"name": "harmonic phonons by finite displacements in r²SCAN", "program": "Our DFT code for the forces and phonopy 4.13 for the interpolation, with our own scripts for the force constants and sums", "known_error": "In our tests of r²SCAN, 11 of 136 crystals with a measured structure had an imaginary mode, and in 7 crystals whose lowest mode was at 20i to 73i cm⁻¹, VASP's lay within 9 cm⁻¹ of it."}, "notes": ["The remaining notes are on the crystal's structure and ground state.", "The gap of a halide in r²SCAN is typically 25 to 35% too narrow, by our tests."], "caution": "Some of these results are doubtful; see the notes after them.", "structure": {"cell": {"a": 5.573, "c": 5.645}, "sites": [["Ca", "1a", 0, 0, 0], ["In", "1d", "1/3", "2/3", 0.5], ["Al", "1e", "2/3", "1/3", 0], ["F", "6l", 0.3904, 0.0725, 0.8172]], "relaxed_in": "r²SCAN", "starting_structure": "a calculated one from the Alexandria database"}, "values": {"conductivity_W_per_m_K": null}, "ground_state": {"method": "r²SCAN", "program": "our DFT code", "energy_above_hull_meV_per_atom": 85, "magnetic_order": "none"}, "notes_on_the_results": {"notes": ["No conductivity was calculated, since the Boltzmann equation needs every phonon to be real.", "There are imaginary modes at 1 of the 4 wavevectors that were calculated. The lowest calculated mode is 16i cm⁻¹ at M. It has 68% of its kinetic energy on F, 11% on In and 11% on Al. F moves furthest. So the crystal would probably distort at 0 K, unless zero-point motion prevents it. Heat can make such a structure stable, which harmonic phonons can't show."]}, "run_times": {"this_property": ["Our DFT code, r²SCAN single point, 47 runs: from 9 s (9 atoms, 4×4×4 k-mesh) to 25 s (18 atoms, 32 k-points) on 4 vCPUs (AMD EPYC), summing to 13 min.", "Our DFT code, r²SCAN DFPT permittivity and Born charges with their ground state (9 atoms, 4×4×4 k-mesh, further k-points of its own for the field's response): 23 s on 4 vCPUs (AMD EPYC).", "phonopy, phonon spectrum and thermal properties from given force constants (9 atoms): 2 s on 4 vCPUs (Intel Xeon).", "phonopy, phonon density of states from given force constants (9 atoms): 2 s on 4 vCPUs (Intel Xeon).", "Together these used 56 vCPU-minutes."]}}